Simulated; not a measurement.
{"material": "amorphous Ge₅₆Ti₄₄ oxide", "nominal_atomic_percent": {"Ge": 18.67, "O": 66.67, "Ti": 14.67}, "how_its_cells_were_made": "The learned potential PET-MAD-S 1.6 cooled 6 melts of about 102 atoms (starting temperature 3200 to 3900 K) at 70 to 86 K/ps, with its pressure corrected to DFT's, to 45% of their starting temperature, and then to 300 K in a few ps. VASP, in r²SCAN+rVV10 without spin, then relaxed each glass's atoms and volume at 0 K. Springs kept the hot anions from pairing. So fast a quench leaves more disorder than a real glass has, and the composition may really crystallise or unmix.", "cell": "Number 1 of 6. One cell's values scatter about the glass's.", "atoms_in_the_cell": {"Ge": 19, "O": 68, "Ti": 15}, "structure": {"method": "A learned potential's quench, last relaxed in r²SCAN+rVV10 by our DFT code.", "cubic_cell_side_angstrom": 11.204, "positions_angstrom": {"Ge": [[6.58, 9.31, 5.53], [3.87, 1.52, 4.9], [7.89, 7.41, 11.14], [10.95, 7.71, 10.04], [6.44, 4.23, 9.07], [2.2, 5.2, 1.11], [1.99, 0.4, 7.29], [1.29, 9.86, 3.2], [8.2, 0.46, 1.5], [4.01, 2.49, 8.75], [5.76, 1.88, 2.52], [1.22, 5.17, 9.34], [4.39, 10.62, 9.19], [10.76, 2.34, 4.51], [10.97, 9.19, 7.22], [6.65, 2.52, 5.47], [2.08, 3.4, 6.18], [2.65, 2.34, 0.43], [3.5, 10.54, 1.0]], "O": [[7.83, 2.26, 6.68], [2.75, 7.87, 6.69], [2.7, 3.61, 1.64], [7.54, 10.77, 5.58], [0.27, 2.11, 2.93], [8.99, 8.81, 4.65], [0.13, 10.73, 4.14], [0.97, 7.73, 0.1], [10.29, 4.32, 1.64], [9.82, 1.5, 8.34], [5.22, 1.64, 6.0], [9.75, 7.45, 0.16], [5.51, 4.86, 10.44], [5.8, 9.7, 8.83], [1.24, 10.04, 6.71], [5.07, 3.68, 8.07], [9.55, 1.19, 5.02], [1.32, 6.09, 2.31], [6.43, 4.25, 5.5], [8.49, 0.14, 11.02], [9.99, 3.91, 4.49], [8.07, 7.91, 9.45], [0.97, 1.93, 0.12], [0.19, 8.62, 2.65], [11.19, 6.35, 8.96], [4.79, 7.04, 8.44], [10.87, 7.71, 6.3], [7.69, 0.27, 8.46], [10.87, 9.09, 8.97], [5.55, 3.34, 1.61], [3.12, 3.11, 10.1], [0.65, 2.42, 5.93], [7.09, 5.48, 8.03], [4.88, 9.7, 5.76], [9.0, 1.99, 1.83], [0.69, 3.66, 8.62], [5.63, 6.52, 2.09], [2.18, 5.03, 6.61], [7.54, 4.67, 2.84], [4.9, 6.24, 6.0], [2.84, 2.2, 7.41], [1.16, 0.74, 8.77], [2.54, 9.17, 4.17], [3.48, 9.97, 10.53], [8.34, 6.19, 5.35], [1.93, 10.6, 1.76], [9.93, 2.39, 10.63], [6.88, 8.05, 6.77], [6.46, 0.6, 1.57], [3.1, 3.09, 4.8], [4.88, 1.09, 9.27], [4.6, 9.49, 1.81], [3.48, 6.21, 0.52], [9.83, 10.36, 6.64], [7.73, 5.7, 0.35], [3.8, 1.07, 0.75], [6.46, 8.56, 3.95], [7.37, 2.92, 9.7], [4.35, 1.11, 3.29], [8.84, 10.63, 2.73], [5.87, 7.51, 10.57], [3.37, 10.56, 7.77], [2.69, 0.36, 5.54], [9.94, 6.56, 3.14], [1.03, 4.85, 11.05], [6.94, 2.07, 3.82], [2.84, 5.79, 9.02], [7.46, 8.51, 1.24]], "Ti": [[9.3, 4.82, 3.08], [4.48, 6.37, 10.23], [0.02, 7.19, 1.65], [8.6, 0.6, 6.99], [6.71, 5.83, 6.22], [5.95, 8.31, 2.25], [8.44, 1.43, 9.71], [10.62, 2.59, 1.29], [3.12, 9.45, 5.87], [6.41, 8.05, 8.65], [6.43, 5.01, 1.47], [9.5, 10.6, 4.4], [3.52, 6.34, 7.13], [9.7, 7.26, 4.93], [0.08, 2.12, 9.38]]}}, "density": {"method": "The volume that VASP's r²SCAN+rVV10 gave after the learned potential's quench.", "known_error": "It was 4% from the measured density (root mean square) in 45 oxide glasses and dense films.", "g_per_cm3": 3.76}, "thermal_conductivity": {"method": "Calculated by the harmonic theory of Allen and Feldman, in r²SCAN+rVV10 without spin, by our plane-wave PAW DFT code. That relaxed the cell's atoms again at its volume, to 0.003 eV/Å, and found its force constants by perturbation theory, at 500 eV and Γ. They were interpolated to 4×4×4 wavevectors, with the long-ranged forces of the Born charges. A mode's diffusivity sums its couplings to the others by the heat flux, and we gave that sum's delta function a Gaussian's standard deviation of 1.1 meV, which is four spacings of the lower half of the modes. The modes have Bose–Einstein statistics, and the structure is frozen at every temperature. Anharmonicity, the long free paths of sound waves, any electrons' heat and a film's interfaces are left out.", "known_error": "It usually reads low, and it failed its check on films. For about 55 bulk oxide glasses at room temperature, it gave a median 0.8 of the measured value, and 0.65 to 1.1 for eight in ten. About a quarter of those were measured as diffusivities, which we multiplied by our own heat capacities. For 19 oxide and nitride films the median was 0.8 too, but that range was 0.5 to 1.6, and it predicted the changes between one laboratory's films no better than assuming none. In–Zn and In–Ga–Zn oxides read 0.45 to 0.75, and no oxide of Hf or Zr could be checked. Other temperatures are nearly unchecked, and the cold values can be much lower still, as Si₃N₄'s was at 100 K.", "at_300_k_w_per_m_k": 0.764, "along_x_y_and_z_at_300_k_w_per_m_k": [0.775, 0.76, 0.757], "by_temperature_w_per_m_k": {"100 K": 0.42, "150 K": 0.557, "200 K": 0.648, "250 K": 0.714, "300 K": 0.764, "400 K": 0.831, "500 K": 0.872, "600 K": 0.897}}, "dielectric_response": {"method": "Perturbation theory in r²SCAN+rVV10 by our DFT code, on a shifted 2×2×2 mesh, with the ions' part from the harmonic modes at Γ. One soft mode can dominate that part in a cell.", "known_error": "These weren't themselves checked against measurements. In 356 oxide cells both constants were a median 2% above those of a method in VASP, whose static constant erred by about 25% against measured oxides. That one was 1.6 to 1.8 times too high for five of nine films with much La or Zr, and only 0.4 to 0.6 of the four highest measured constants, those of Nb₂O₅, SrTa₂O₆, LaLuO₃ and a bismuth borate.", "electronic_dielectric_constant": 3.55, "static_dielectric_constant": 9.83, "mean_born_charges_e": {"Ge": 3.74, "O": -2.03, "Ti": 4.48}}, "run_times": ["r²SCAN+rVV10 relaxation, perturbation theory with a field and Allen–Feldman sums in our DFT code (102 atoms): 716 s on 16 vCPUs (AMD EPYC)."]}